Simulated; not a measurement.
{"formula": "SrCa3Sn2", "space_group": "Pmc2_1", "property": "Seebeck coefficient against doping and temperature", "of": {"carriers": "holes"}, "method": {"name": "Boltzmann equation at a constant relaxation time, on r²SCAN's bands with spin–orbit coupling", "program": "The DFT code and BoltzTraP2 26.3.1", "known_error": "In our tests on 18 doped crystals with gaps under 1 eV in r²SCAN, it missed 76 measured coefficients by 24 μV/K in the median, and nine in ten by under 100. Our checks add no k-points between the lines that a note describes, so a value can occasionally be off by several times what they show, above all where many bands cross near an edge, as in a supercell."}, "notes": ["The undoped values hang on the gap, and the coefficient above all on the assumption that electrons and holes have the same relaxation time. At 300 K they hold only for a perfect crystal, since a real one's defects can outnumber so few carriers.", "Each mass is that of one parabolic band with as many holes and the same conductivity or Seebeck coefficient. Those are of the holes alone, and count the undoped crystal's own among them.", "The values without an axis are for grains of all orientations side by side.", "While one sign of carrier conducts, the coefficient depends on how the relaxation time changes with energy, and not on its length. The second set of values has scattering in proportion to the density of states, which in doped crystals missed measurements by more, nearly always falling short, and sometimes had the wrong sign.", "The highest power factor is sought among the dopings of 10¹⁷ to 10²¹ per cm³ that give the coefficient the carriers' own sign, and leave the Fermi level within 0.5 eV of the gap.", "Doping only moves the Fermi level in the static crystal's bands, which is crude at 10²¹ per cm³. Phonon drag and polarons are left out, and whether the crystal can be so doped or so heated isn't calculated."], "caution": "Some of these results are doubtful; see the notes after them.", "structure": {"cell": {"a": 5.112, "b": 9.569, "c": 8.234}, "sites": [["Sr", "2a", 0, 0.0662, 0], ["Ca", "2a", 0, 0.3252, 0.3697], ["Ca", "2b", 0.5, 0.1828, 0.6722], ["Ca", "2b", 0.5, 0.4293, 0.0441], ["Sn", "2a", 0, 0.3606, 0.7614], ["Sn", "2b", 0.5, 0.144, 0.2793]], "relaxed_in": "r²SCAN", "starting_structure": "a calculated one from the Alexandria database"}, "values": {"net_doping_per_cm3": [1e+18, 1e+19, 1e+20, 1e+21], "seebeck_coefficient_microvolt_per_K": {"300 K": [450, 257, 98, 23], "600 K": [323, 349, 170, 58], "900 K": [-115, 177, 228, 96]}, "seebeck_coefficient_with_scattering_by_density_of_states_microvolt_per_K": {"300 K": [390, 198, 47, -30], "600 K": [139, 279, 102, -29], "900 K": [-146, 70, 147, -5]}, "seebeck_coefficient_by_axis_microvolt_per_K": {"a": {"300 K": [466, 274, 120, 62], "600 K": [-90, 379, 219, 121], "900 K": [-327, -67, 292, 172]}, "b": {"300 K": [458, 265, 104, 46], "600 K": [204, 351, 172, 81], "900 K": [-273, 35, 230, 114]}, "c": {"300 K": [447, 254, 94, 6], "600 K": [478, 344, 161, 27], "900 K": [173, 314, 212, 57]}}, "conductivity_over_relaxation_time_1e18_per_ohm_m_s": {"300 K": [0.056, 0.55, 4.5, 17], "600 K": [0.056, 0.41, 3.5, 16], "900 K": [0.38, 0.44, 2.6, 14]}, "conductivity_over_relaxation_time_by_axis_1e18_per_ohm_m_s": {"a": {"300 K": [0.016, 0.16, 1.5, 13], "600 K": [0.036, 0.15, 1.4, 13], "900 K": [0.48, 0.34, 1.4, 12]}, "b": {"300 K": [0.018, 0.17, 1.5, 4.8], "600 K": [0.021, 0.13, 1.2, 5.4], "900 K": [0.2, 0.18, 0.88, 5.0]}, "c": {"300 K": [0.13, 1.3, 10, 34], "600 K": [0.11, 0.94, 8.0, 30], "900 K": [0.47, 0.79, 5.5, 25]}}, "undoped_seebeck_coefficient_microvolt_per_K": {"300 K": -266, "600 K": -166, "900 K": -153}, "undoped_seebeck_coefficient_with_scattering_by_density_of_states_microvolt_per_K": {"300 K": -598, "600 K": -276, "900 K": -167}, "undoped_seebeck_coefficient_by_axis_microvolt_per_K": {"a": {"300 K": -833, "600 K": -472, "900 K": -343}, "b": {"300 K": -405, "600 K": -335, "900 K": -302}, "c": {"300 K": 583, "600 K": 279, "900 K": 138}}, "undoped_conductivity_over_relaxation_time_1e18_per_ohm_m_s": {"300 K": 0.00015, "600 K": 0.045, "900 K": 0.39}, "undoped_conductivity_over_relaxation_time_by_axis_1e18_per_ohm_m_s": {"a": {"300 K": 0.00023, "600 K": 0.062, "900 K": 0.52}, "b": {"300 K": 5.7e-05, "600 K": 0.021, "900 K": 0.21}, "c": {"300 K": 0.00016, "600 K": 0.051, "900 K": 0.45}}, "undoped_carriers_of_each_sign_per_cm3": {"300 K": 940000000000000.0, "600 K": 3.9e+17, "900 K": 4.8e+18}, "fermi_level_below_the_valence_band_top_eV": {"300 K": [-0.07, -0.01, 0.09, 0.3], "600 K": [-0.2, -0.09, 0.05, 0.27], "900 K": [-0.25, -0.19, -0.01, 0.23]}, "conductivity_mass_in_electron_masses": {"300 K": [0.5, 0.52, 0.63, 1.6], "600 K": [0.68, 0.69, 0.8, 1.7], "900 K": [0.99, 1.0, 1.1, 2.0]}, "seebeck_mass_in_electron_masses": {"300 K": [0.71, 0.72, 0.76, 0.78], "600 K": [0.77, 0.77, 0.79, 0.98], "900 K": [0.88, 0.88, 0.91, 1.1]}, "highest_power_factor_over_relaxation_time_1e10_W_per_m_K2_s": {"300 K": 4.8, "600 K": 10, "900 K": 15}, "doping_at_that_power_factor_per_cm3": {"300 K": 4e+19, "600 K": 1e+20, "900 K": 3e+20}, "seebeck_coefficient_at_that_power_factor_microvolt_per_K": {"300 K": 148, "600 K": 165, "900 K": 163}, "gap_of_these_bands_eV": 0.48}, "ground_state": {"method": "r²SCAN", "program": "dft", "energy_above_hull_meV_per_atom": 6, "magnetic_order": "none"}, "notes_on_the_results": {"notes": ["The undoped crystal's own electrons and holes change the coefficient by 10 μV/K or more up to 10¹⁸ per cm³ at 600 K and up to 10¹⁹ at 900 K, and the second set's often at heavier doping and lower temperature too. Those values, of which some even have their sign reversed, hang on the gap, and on giving electrons and holes the same relaxation time. r²SCAN usually makes a gap too narrow. HSE06 gives these bands a gap of 0.57 eV.", "The bands have a gap of 0.48 eV, against a gap of 0.51 eV without spin–orbit coupling.", "Within 0.3 eV of their top, the valence bands have maxima at Γ (one valley).", "The sums count the calculated bands' states within 1.2 eV of the band edges, with BoltzTraP2's limit on the Fermi function's argument (fd._FD_XMAX) set to 60. For the second set, our script finds the mean squared velocity at each energy in bins of 0.005 meV, on up to eight randomly shifted k-meshes.", "BoltzTraP2 interpolated the bands from 633 k-points that symmetry leaves distinct, and misses further points near the edges by about 1 meV. The crystal's lattice planes lie up to 9.6 Å apart, so each k-point near a band edge was put on a line of 12 across the zone, at right angles to those planes. As a check, the sums were repeated with lines of half as many, and with a Fourier series that is smoother from one line to the next, each time with other random shifts. That changes the given tables of Seebeck coefficients and conductivities by 4% or less, with a coefficient's size taken as at least 86 μV/K and at most 500.", "The remaining notes are on the crystal's structure and ground state.", "At its size, the gap in r²SCAN is typically 20 to 40% too narrow, by our tests, and can be under half the real one."]}, "run_times": {"this_property": ["r²SCAN+SOC single point with band energies, 4 runs (12 atoms, 54 k-points): from 39 s (bands at 28 k-points) to 98 s (bands at 92 k-points) on 16 vCPUs (AMD EPYC), summing to 4.3 min.", "r²SCAN+SOC single point with band energies, 2 runs (12 atoms, 54 k-points, bands at 217 k-points): 8.4 to 8.7 min each on 16 vCPUs (Intel Xeon).", "BoltzTraP2, band interpolation and Boltzmann transport, 3 runs (12 atoms, 34 bands): from 57 s to 81 s (both of those: 633 irreducible k-points) on 4 vCPUs (Intel Xeon), summing to 3.6 min.", "BoltzTraP2, band interpolation and search for valleys (12 atoms, 34 bands, 205 irreducible k-points): 9 s on 4 vCPUs (AMD EPYC).", "Together these used 5.9 vCPU-hours."]}}